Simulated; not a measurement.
{"formula": "MgO", "space_group": "R-3m", "property": "phonon spectrum", "method": {"name": "harmonic phonons by finite displacements in r²SCAN", "program": "The DFT code for the forces and phonopy 4.13 for the interpolation, with our own scripts for the force constants and sums", "known_error": "In our tests of r²SCAN on insulators without moments, the highest optical frequency at Γ, without any longitudinal shift, was typically 1.3% from the measured one (91 crystals) and the entropy at 298 K 1.2% (62), with nine in ten within about 6 and 4%, but one soft polar mode was 30% too low."}, "notes": ["The force constants are from frozen waves at 8 distinct wavevectors, on a superlattice that is at least 11 Å across.", "The LO–TO splitting is from Born charges and ε∞ found by perturbation theory with r²SCAN.", "The optical frequencies at Γ are without the shift of the longitudinal modes.", "The sums over the modes are given whether or not the crystal survives to each temperature, and leave out anharmonicity and thermal expansion.", "An instability between the calculated wavevectors could be missed, as could a weak one to a uniform strain.", "The Debye temperature is that of a Debye spectrum with the same mean frequency, and can lie far from the usual one, which rests on the sound waves.", "The dispersion's lines are in the reciprocal axes of the conventional cell, and run from Γ up to the wave that doubles the primitive cell. A point with * is interpolated, which is least sure for the lowest branches, and can make a real mode imaginary. At ζ = 0 the longitudinal modes have their shift for that direction.", "Wavevectors q are in the reciprocal axes of the conventional cell.", "The remaining notes are on the crystal's structure and ground state.", "The gap in r²SCAN is typically 20 to 30% too narrow, by our tests."], "structure": {"cell": {"a": 2.961, "c": 59.244}, "sites": [["Mg", "3a", 0, 0, 0], ["Mg", "3b", 0, 0, 0.5], ["Mg", "6c", 0, 0, 0.0846], ["Mg", "6c", 0, 0, 0.2077], ["Mg", "6c", 0, 0, 0.3756], ["O", "6c", 0, 0, 0.1461], ["O", "6c", 0, 0, 0.2692], ["O", "6c", 0, 0, 0.3129], ["O", "6c", 0, 0, 0.4385]], "relaxed_in": "r²SCAN", "starting_structure": "a calculated one from the Alexandria database"}, "values": {"has_imaginary_modes": false, "highest_frequency_cm-1": 721, "optical_frequencies_at_gamma_cm-1": [59, 59, 79, 79, 145, 145, 177, 178, 180, 180, 227, 227, 232, 232, 269, 269, 309, 309, 330, 337, 337, 347, 359, 359, 374, 374, 380, 380, 387, 392, 392, 400, 400, 404, 404, 470, 472, 549, 598, 644, 645, 676, 694, 708, 711], "highest_longitudinal_frequency_at_gamma_cm-1": 721, "frequencies_at_zone_boundary_cm-1": {"q = (0, 0, 3/2)": [27, 27, 41, 41, 88, 90, 90, 91, 137, 137, 197, 197, 203, 203, 251, 251, 257, 261, 261, 265, 311, 311, 336, 336, 361, 361, 372, 372, 381, 381, 392, 392, 400, 400, 402, 404, 404, 417, 514, 527, 610, 627, 657, 672, 695, 701, 711, 721], "q = (0, 1/2, 1)": [254, 263, 265, 266, 277, 281, 283, 286, 290, 291, 295, 303, 306, 312, 326, 330, 332, 340, 358, 369, 372, 393, 393, 405, 407, 418, 419, 428, 431, 436, 438, 452, 452, 457, 462, 489, 494, 531, 532, 536, 543, 552, 558, 559, 566, 573, 581, 586], "q = (1/2, 0, 1/2)": [255, 263, 265, 265, 277, 281, 284, 285, 291, 291, 295, 302, 306, 316, 325, 327, 333, 343, 356, 367, 372, 389, 400, 408, 409, 416, 417, 428, 432, 434, 438, 451, 452, 458, 467, 476, 510, 518, 533, 540, 547, 548, 560, 561, 565, 571, 582, 585]}, "dispersion_cm-1": {"(ζ, 0, 0)": {"ζ = 0": [0, 0, 0, 59, 59, 79, 79, 145, 145, 177, 178, 180, 180, 227, 227, 232, 234, 269, 270, 309, 309, 330, 337, 338, 347, 359, 359, 374, 380, 380, 383, 387, 392, 394, 400, 400, 404, 470, 472, 549, 598, 644, 645, 676, 694, 708, 708, 711], "ζ = 3/4": [156, 182, 187, 191, 197, 219, 223, 241, 244, 254, 274, 286, 290, 296, 304, 311, 328, 330, 339, 348, 351, 353, 368, 370, 386, 386, 391, 399, 401, 404, 413, 418, 419, 429, 434, 440, 448, 463, 468, 482, 562, 586, 596, 611, 624, 647, 658, 682], "ζ = 3/2": [250, 258, 263, 265, 277, 281, 283, 286, 288, 290, 295, 295, 302, 305, 313, 326, 332, 338, 358, 369, 370, 391, 393, 393, 399, 405, 413, 419, 423, 427, 437, 438, 452, 453, 458, 469, 483, 491, 499, 524, 533, 534, 542, 548, 554, 570, 577, 581]}, "(ζ, ζ, 0)": {"ζ = 0": [0, 0, 0, 59, 59, 79, 79, 145, 145, 177, 178, 180, 180, 227, 227, 232, 234, 269, 270, 309, 309, 330, 337, 338, 347, 359, 359, 374, 380, 380, 383, 387, 392, 394, 400, 400, 404, 470, 472, 549, 598, 644, 645, 676, 694, 708, 708, 711], "ζ = 1/3*": [267, 268, 294, 303, 307, 308, 310, 321, 336, 336, 348, 348, 364, 366, 372, 377, 381, 390, 400, 401, 403, 407, 413, 413, 426, 426, 430, 435, 436, 436, 446, 465, 468, 470, 482, 491, 493, 500, 504, 507, 515, 523, 523, 533, 533, 536, 548, 548], "ζ = 1/2": [254, 263, 265, 266, 277, 281, 283, 286, 290, 291, 295, 303, 306, 312, 326, 330, 332, 340, 358, 369, 372, 393, 393, 405, 407, 418, 419, 428, 431, 436, 438, 452, 452, 457, 462, 489, 494, 531, 532, 536, 543, 552, 558, 559, 566, 573, 581, 586]}, "(0, 0, ζ)": {"ζ = 0": [0, 0, 0, 59, 59, 79, 79, 145, 145, 177, 178, 180, 180, 227, 227, 232, 232, 269, 269, 309, 309, 330, 337, 337, 347, 359, 359, 374, 374, 380, 380, 392, 392, 400, 400, 404, 404, 470, 471, 548, 598, 644, 644, 676, 694, 702, 711, 721], "ζ = 3/4*": [16, 16, 45, 50, 50, 85, 85, 134, 141, 141, 186, 186, 215, 215, 220, 243, 243, 266, 266, 300, 310, 310, 336, 336, 360, 360, 373, 373, 375, 380, 380, 392, 392, 400, 400, 404, 404, 442, 496, 540, 603, 634, 653, 674, 695, 701, 711, 721], "ζ = 3/2": [27, 27, 41, 41, 88, 90, 90, 91, 137, 137, 197, 197, 203, 203, 251, 251, 257, 261, 261, 265, 311, 311, 336, 336, 361, 361, 372, 372, 381, 381, 392, 392, 400, 400, 402, 404, 404, 417, 514, 527, 610, 627, 657, 672, 695, 701, 711, 721]}}, "density_of_states": {"bin_width_cm-1": 40, "percent_of_modes": [0, 0, 1, 1, 2, 4, 9, 11, 10, 13, 17, 9, 5, 5, 6, 3, 2, 1]}, "mean_frequency_cm-1": 396, "mean_frequency_by_element_cm-1": {"Mg": 347, "O": 444}, "debye_temperature_of_the_mean_frequency_K": 759, "widest_gap_cm-1": 0, "zero_point_energy_meV_per_atom": 73.6, "vibrational_free_energy_meV_per_atom": {"50 K": 74, "100 K": 73, "200 K": 69, "298 K": 58, "600 K": -10, "1000 K": -156}, "vibrational_entropy_J_per_K_mol_atoms": {"50 K": 0.1, "100 K": 1.4, "200 K": 7.4, "298 K": 13.8, "600 K": 28.6, "1000 K": 40.7}, "isochoric_heat_capacity_J_per_K_mol_atoms": {"50 K": 0.5, "100 K": 4.2, "200 K": 13.5, "298 K": 18.4, "600 K": 23.0, "1000 K": 24.2}, "isochoric_specific_heat_at_298_K_J_per_g_K": 0.914, "mean_on_site_force_constant_N_per_m": {"Mg": 189, "O": 198}, "rms_displacement_along_one_axis_at_298_K_Å": {"Mg": 0.064, "O": 0.065}, "rms_displacement_along_one_axis_at_0_K_Å": {"Mg": 0.047, "O": 0.051}, "rms_displacement_by_axis_at_298_K_Å": {"Mg": {"c": 0.065, "perpendicular to c": 0.064}, "O": {"c": 0.064, "perpendicular to c": 0.066}}}, "measured": ["Measured on MgO (Fm-3m): Debye temperature 945 K (300 K, from elastic constants).", "Measured on MgO (Fm-3m): Debye temperature 946 K (limit as T approaches 0 K).", "Measured on MgO (Fm-3m): heat capacity 37.4 J/(mol K) (273 to 373 K, mean over range).", "Measured on MgO (Fm-3m): heat capacity 38.78 J/(mol K), or 19.39 J/(K·mol of atoms).", "Measured on MgO (Fm-3m): heat capacity 37.11 J/(mol K), or 18.55 J/(K·mol of atoms) (298 K, microcrystal).", "Measured on MgO (rocksalt, Fm-3m): highest zone-centre phonon 396 cm⁻¹ (single crystal, 300 K, infrared spectroscopic ellipsometry).", "Measured on MgO (periclase, Fm-3m): standard entropy 26.94 J/(mol K) (298 K).", "Measured on MgO (Fm-3m): standard entropy 26.94 J/(mol K) (298.15 K).", "Measured on MgO (Fm-3m): standard entropy 26.78 J/(mol K) (298 K).", "Measured on MgO (NaCl type, Fm-3m): zone-centre LO phonon 730 cm⁻¹ (infrared reflectivity oscillator fit).", "Measured on MgO (Fm-3m): zone-centre LO phonon 743 cm⁻¹.", "Measured on MgO (NaCl type, Fm-3m): zone-centre LO phonon 718 cm⁻¹."], "ground_state": {"method": "r²SCAN", "program": "dft", "energy_above_hull_meV_per_atom": 66, "magnetic_order": "none"}, "notes_on_the_results": {"notes": ["The zone's boundary is listed only where a wave doubles the cell. The softest mode there has 59% of its kinetic energy on Mg and 41% on O, and moves the atoms mostly perpendicular to c.", "The spectrum has no gap wider than 6 cm⁻¹.", "The remaining notes are on the crystal's structure and ground state.", "The crystal lies 66 meV per atom above another structure of this formula, a measured one (COD 9006768) in space group Fm-3m."]}, "run_times": {"this_property": ["r²SCAN single point, 19 runs (16 atoms, 128 k-points): 11 to 24 s each on 4 vCPUs (AMD EPYC), summing to 7.3 min.", "r²SCAN single point, 100 runs: from 8 s (32 atoms, 64 k-points) to 65 s (64 atoms, 32 k-points) on 16 vCPUs, summing to 38 min.", "r²SCAN DFPT permittivity and Born charges with their ground state (16 atoms, 64 k-points, further k-points of its own for the field's response): 12 s on 16 vCPUs (AMD EPYC).", "phonopy, phonon spectrum and thermal properties from given force constants (16 atoms): 8 s on 4 vCPUs (AMD EPYC).", "phonopy, phonon density of states from given force constants (16 atoms): 4 s on 4 vCPUs (AMD EPYC).", "phonopy, phonon dispersion from given force constants (16 atoms): 2 s on 4 vCPUs (AMD EPYC).", "Together these used 11 vCPU-hours."]}}